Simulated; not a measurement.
{"property": "how strain changes a hop's barrier", "host": "α-quartz", "formula": "SiO2", "defect": "an interstitial Pt", "symbol": "Pt_i", "method": "Plane-wave PAW DFT, in a supercell of 144 sites with one k-point away from Γ, Gaussian smearing of 0.01 eV and no symmetry, at 0 K and without vibrations, dispersion or spin–orbit coupling. The starts are the lowest form and the highest saddle of the lowest path for long-range travel that a search with elastic bands had found in r²SCAN, without strain and with an older build. r²SCAN relaxed the atoms to 0.005 eV/Å without strain, and to 0.01 at each strain of the series. The saddle, to twice those forces, came from a minimum-mode search that tested its curvature and order once but not its ends, and was mostly followed by relaxations across that mode and our own Newton steps along it. HSE06 and PBEsol each moved the atoms again, without strain. Each method has its own lattice and elastic constants, and its cutoff's middle is 570 eV in r²SCAN, 510 eV in HSE06 and 510 eV in PBEsol. Each relaxed cell was searched for lower electronic states. A strained one starts from the unstrained structure and magnetic order, so another form may come lower under strain. Dipoles come from the stress less the perfect supercell's, averaged over the defect's own symmetry.", "known_error": "This kind missed its check against measurements. The main methods missed five measured migration volumes, all small, by 93% of their mean size on average. Only one was in a host with a gap, germanium, where r²SCAN has the right sign but over twice the size. No saddle's anisotropy was checked. A migration volume can depend on the supercell's size, mostly in oxides and Ge. In r²SCAN a larger supercell changed 13 of 77 migration volumes by over 10% and 0.5 Å³, with a median of 19% among those. Ten of them were among the 32 in oxides, and two among the five in Ge.", "definitions": "Strain and stress are positive in tension. The conventional cell's a lies along x and its b in the plane of x and y, and tensors are listed as xx, yy, zz, yz, xz and xy. The elastic dipole is minus the formation energy's slope in the strain, with the atoms' chemical potentials fixed. The relaxation volume is that energy's slope in the pressure, where 1 Å³ is 6.24 meV/GPa. It's the crystal's change of volume at a fixed number of sites. An atom's listed neighbours are only its nearest, and may leave out bonds that are over about a tenth longer. The barrier is the saddle's energy over the lowest form's, which needn't lie beside it, and leaves out the defect's formation. The migration dipole is the saddle's less the mean over the lowest form's orientations, and a positive migration volume means that pressure raises the barrier. Under biaxial strain the crystal is a film on the named plane with a free face, and under uniaxial stress a bar along the named direction with free sides, both by linear elasticity. Slopes are for the printed orientation under each equivalent plane or direction. The series takes at each sign the one that lowers the energy most, as if the defect could turn, and does so for the form and the saddle separately, so it gives the easiest copy of this hop, which needn't be enough for long-range travel. The barrier's slopes hold only while a strain splits the lowest form's orientations by less than kT.", "notes": ["In this host relaxation volumes, and the slopes that follow from them, can depend on the supercell's size. In r²SCAN a larger supercell changed 5 of 14 tested states' relaxation volumes in this host by 12 to 26%.", "Another saddle on the path lay within 0.15 eV of this one, and could become the highest under strain.", "Another form lay within 0.15 eV of the lowest, and could fall below it under strain.", "This charge needn't be the stable one at a given Fermi level.", "Without strain, one such path runs only along one line, or any equivalent one, and the search found none as low that spreads further."], "host_crystal": {"space_group": "P3_221", "a_b_c_Å": {"r²SCAN": [4.919, 4.919, 5.416], "HSE06": [4.982, 4.982, 5.467], "PBEsol": [4.949, 4.949, 5.441]}, "volume_per_atom_Å3": {"r²SCAN": 12.61, "HSE06": 13.06, "PBEsol": 12.82}, "bulk_modulus_GPa": {"r²SCAN": 38, "HSE06": 32, "PBEsol": 31}, "elastic_constants_in_r²SCAN_GPa": {"C11": 86, "C12": 9, "C13": 12, "C14": 18, "C24": -18, "C33": 106, "C44": 59, "C56": 18, "C66": 39}, "band_gap_eV": {"r²SCAN": 6.61, "HSE06": 7.7, "PBEsol": 5.73}, "gap_under_pressure_meV_per_GPa": {"r²SCAN": 93.1, "HSE06": 105.0, "PBEsol": 78.1}}, "lowest_form": {"charge": 0, "net_spin_μB": 0, "structure_in_r²SCAN": {"point_group_within_0.1_Å": "1", "in_words": "One Pt lies between the sites, with 2 O at 1.99 to 2.08 Å, 1 Si at 2.31 Å and 1 Si at 2.70 Å. One O has 1 Si at 1.65 Å, 1 Si at 1.84 Å and 1 Pt at 1.99 Å, and lies 0.58 Å from a site of O, which in the perfect crystal has 2 neighbours at a mean 1.61 Å. The host's other largest moves are O by 0.48 Å, O by 0.35 Å and O by 0.31 Å.", "nearest_atoms_Å": ["O -0.04 0.96 0.27", "Pt 0.04 -0.96 -0.27", "Si -1.65 0.94 0.64", "Si 0.96 0.90 -1.28", "O -0.08 -3.00 -0.59", "O -1.74 2.07 1.78", "O -2.25 -0.42 1.27", "O 1.26 0.14 -2.73"]}, "Bader_charges_and_volumes_in_r²SCAN": "Pt -0.19 e and 24.6 Å³; O -1.47 e and 13.0 Å³; the perfect host's O -1.68 e and 17.6 Å³; the perfect host's Si +3.37 e and 2.7 Å³", "elastic_dipole_eV": {"r²SCAN": [5.1, 4.9, 7.4, 3.7, -3.1, -2.1], "HSE06": [5.0, 3.7, 7.0, 4.6, -2.7, -3.0], "PBEsol": [3.7, 3.0, 5.8, 3.3, -2.7, -2.0]}, "relaxation_volume_Å3": {"r²SCAN": 23.9, "HSE06": 25.6, "PBEsol": 21.0}}, "saddle": {"charge": 0, "net_spin_μB": 0, "structure_in_r²SCAN": {"point_group_within_0.1_Å": "1", "in_words": "One Pt lies between the sites, with 1 O at 2.01 Å and 1 Si at 2.29 Å. One O has 1 Si at 1.63 Å, 1 Si at 1.80 Å and 1 Pt at 2.01 Å, and lies 0.68 Å from a site of O, which in the perfect crystal has 2 neighbours at a mean 1.61 Å. The host's other largest moves are O by 0.59 Å, O by 0.48 Å, O by 0.39 Å and Si by 0.31 Å.", "nearest_atoms_Å": ["O -0.09 -0.97 0.26", "Pt 0.09 0.97 -0.26", "Si 1.06 -1.05 1.40", "Si -1.62 -0.52 -0.56", "O 0.72 -2.43 2.15", "O -2.62 0.64 -1.19", "O -4.13 0.48 -3.29"]}, "Bader_charges_and_volumes_in_r²SCAN": "Pt -0.18 e and 24.6 Å³; O -1.48 e and 13.3 Å³", "elastic_dipole_eV": {"r²SCAN": [6.5, 4.9, 6.1, -2.0, 1.7, 0.0], "HSE06": [5.5, 3.6, 5.3, -1.7, 1.3, -0.4], "PBEsol": [4.3, 3.2, 4.4, -1.3, 1.9, -0.1]}, "relaxation_volume_Å3": {"r²SCAN": 24.5, "HSE06": 24.1, "PBEsol": 20.4}}, "hop": {"largest_moves_between_its_ends": "Pt by (0.3, 0.3, -1.0) Å and O by (-0.3, 0.6, 0.5) Å", "barrier_eV": {"r²SCAN": 0.47, "HSE06": 0.44, "PBEsol": 0.51}, "migration_dipole_eV": {"r²SCAN": [1.5, -0.1, -1.3, -2.0, 1.7, 0.0], "HSE06": [1.2, -0.7, -1.6, -1.7, 1.3, -0.4], "PBEsol": [1.0, -0.2, -1.4, -1.3, 1.9, -0.1]}, "migration_volume_Å3": {"r²SCAN": 0.6, "HSE06": -1.5, "PBEsol": -0.5}, "slopes_of_the_barrier": {"meV_per_%_of_biaxial_strain": {"(0 0 1)": {"r²SCAN": -17, "HSE06": -7, "PBEsol": -10}}, "meV_per_%_of_strain_under_uniaxial_stress": {"[1 0 0]": {"r²SCAN": -23, "HSE06": -19, "PBEsol": -16}, "[1 1 0]": {"r²SCAN": 6, "HSE06": 13, "PBEsol": 8}, "[0 1 0]": {"r²SCAN": -4, "HSE06": -3, "PBEsol": -6}}}, "classical_rates_with_an_assumed_prefactor_of_1e13_per_s": {"at_400_°C": {"log10_of_hops_per_s": {"r²SCAN": 9.5, "HSE06": 9.7, "PBEsol": 9.2}, "factor_at_1_GPa_of_pressure": {"r²SCAN": 0.94, "HSE06": 1.2, "PBEsol": 1.1}, "range_of_the_methods_in_decades": 0.5}}}, "agreement_of_the_methods": "Each of the defect's volumes and slopes has 3 methods. Of the 6 that aren't close to zero, they differ on the sign of 1 (the migration volume), and their range is a median 43% of the largest size.", "series_in_r²SCAN": {"hydrostatic_pressure": {"volume_change_%": [-1.5, 0.0, 1.5], "pressure_GPa": [0.59, 0.0, -0.55], "lowest_form": {"change_in_formation_energy_meV": [88, 0, -83], "mean_distance_from_Pt_to_its_2_nearest_O_Å": [2.034, 2.034, 2.034]}, "saddle": {"change_in_formation_energy_meV": [90, 0, -84], "mean_distance_from_Pt_to_its_1_nearest_O_Å": [2.011, 2.012, 2.012]}, "barrier_eV": [0.47, 0.468, 0.466]}, "biaxial_strain_on_(0 0 1)": {"strain_%": [-2.0, -1.0, 0.0, 1.0, 2.0], "stress_GPa": [-2.01, -0.96, 0.0, 0.89, 1.7], "volume_change_per_unit_strain": 1.77, "lowest_form": {"change_in_formation_energy_meV": [182, 87, 0, -80, -155], "mean_distance_from_Pt_to_its_2_nearest_O_Å": [2.032, 2.033, 2.034, 2.034, 2.033]}, "saddle": {"change_in_formation_energy_meV": [222, 106, 0, -96, -183], "mean_distance_from_Pt_to_its_1_nearest_O_Å": [2.011, 2.012, 2.012, 2.012, 2.011]}, "barrier_eV": [0.508, 0.486, 0.468, 0.452, 0.44]}, "uniaxial_stress_along_[1 0 0]_unless_another_is_named": {"strain_%": [-1.0, 0.0, 1.0], "stress_GPa": [-0.77, 0.0, 0.77], "volume_change_per_unit_strain": 0.74, "lowest_form": {"direction": ["[1 0 0]", null, "[0 1 0]"], "change_in_formation_energy_meV": [25, 0, -53], "mean_distance_from_Pt_to_its_2_nearest_O_Å": [2.036, 2.034, 2.033]}, "saddle": {"direction": ["[1 1 0]", null, "[1 0 0]"], "change_in_formation_energy_meV": [30, 0, -56], "mean_distance_from_Pt_to_its_1_nearest_O_Å": [2.012, 2.012, 2.012]}, "barrier_eV": [0.473, 0.468, 0.465]}}, "run_times": ["r²SCAN relaxation and search for lower states of the perfect supercell, in the DFT code (144 atoms): 97 s on 8 vCPUs (AMD EPYC).", "r²SCAN relaxation and search for lower states, in the DFT code (145 atoms): 238 s on 8 vCPUs (Intel Xeon).", "r²SCAN relaxations and searches for lower states under strain of the perfect supercell, in the DFT code, 5 runs (144 atoms): 147 to 279 s each on 8 vCPUs (AMD EPYC).", "r²SCAN relaxations and searches for lower states under strain, in the DFT code (145 atoms): 919 s on 8 vCPUs (AMD EPYC).", "r²SCAN saddle search and search for lower states, in the DFT code (145 atoms): 847 s on 8 vCPUs (AMD EPYC).", "r²SCAN saddle searches and searches for lower states under strain, in the DFT code (145 atoms): 2,394 s on 8 vCPUs (Intel Xeon).", "HSE06 relaxation and search for lower states of the perfect supercell, in the DFT code (144 atoms): 24 s on one H200.", "HSE06 relaxation and search for lower states, in the DFT code (145 atoms): 22 s on one H200.", "HSE06 saddle search and search for lower states, in the DFT code (145 atoms): 31 s on one H200.", "PBEsol relaxation and search for lower states of the perfect supercell, in the DFT code (144 atoms): 44 s on 8 vCPUs (AMD EPYC).", "PBEsol relaxation and search for lower states, in the DFT code (145 atoms): 65 s on 8 vCPUs (AMD EPYC).", "PBEsol saddle search and search for lower states, in the DFT code (145 atoms): 123 s on 8 vCPUs (AMD EPYC)."]}